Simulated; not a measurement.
{"formula": "CdAl2Te4", "space_group": "I-4", "property": "refractive index and optical absorption", "method": {"name": "r²SCAN with spin–orbit coupling, by independent particles, with the shift that would give HSE06's gap without the coupling, and without excitons, local fields or phonons", "program": "dft", "known_error": "In our tests it missed 15 measured gaps of compounds of Tl, Pb or Bi by 0.4 eV on average, mostly too low, and eight refractive indices were 4% too high."}, "notes": ["Each transition is smeared by 0.1 eV, which limits how well an onset is placed.", "The onsets share the error of HSE06's gap. In our tests on 150 semiconductors to which it gave 1 to 4 eV, HSE06 missed the measured gap by 0.3 eV on average, and was up to about 1 eV too narrow in ionic ones.", "The remaining notes are on the crystal's structure and ground state.", "The gap in r²SCAN+rVV10 is typically 20 to 30% too narrow, by our tests.", "With spin–orbit coupling a gap in r²SCAN+rVV10 is usually too narrow, so it needn't be nearer the real one than the gap without."], "values": {"refractive_index_at_long_wavelengths": 2.68, "electronic_permittivity": 7.2, "refractive_index_at_589_nm": 2.97, "refractive_index_at_589_nm_by_polarisation": {"across c": 2.97, "along c": 2.96}, "birefringence_at_long_wavelengths": 0.01, "birefringence_at_589_nm": 0.01, "abbe_number": null, "onset_of_direct_absorption_at_1_per_μm_eV": 2.41, "onset_above_band_gap_eV": 0.1, "onset_of_direct_absorption_at_10_per_μm_eV": 3.16, "direct_absorption_at_589_nm_per_μm": 0, "efficiency_of_an_ideal_solar_cell_0.5_μm_thick_by_direct_absorption_percent": 13.3}, "structure": {"cell": {"a": 6.193, "c": 11.782}, "sites": [["Cd", "2a", 0, 0, 0], ["Al", "2b", 0, 0, 0.5], ["Al", "2c", 0, 0.5, 0.25], ["Te", "8g", 0.2261, 0.2455, 0.6378]], "relaxed_in": "r²SCAN+rVV10", "starting_structure": "a calculated one from the Materials Project"}, "ground_state": {"method": "r²SCAN+rVV10", "program": "dft", "energy_above_hull_meV_per_atom": 0, "magnetic_order": "none"}, "notes_on_the_results": {"notes": ["Every transition is moved up by 0.33 eV, which without the coupling would make the least direct gap 2.58 eV, as in HSE06. The coupling narrows r²SCAN's least direct gap by 0.26 eV, to 1.99 eV, which the shift makes 2.31 eV. It narrows r²SCAN's band gap by 0.26 eV, and the same change turns the 2.58 eV in HSE06 into 2.31 eV.", "The polarisations' onsets lie close together: their spread, from where one reaches 1 per μm to where all do, is 0.06 eV.", "Up to 9 eV, the mean ε₂, smoothed, has a peak of 13 at 5.2 eV.", "The mean index rises by 0.2636 from 656 to 486 nm, for an Abbe number of 7.5, which doesn't count, since the crystal absorbs at or near those wavelengths.", "Sunlight (AM1.5G) offers 8.8 mA/cm² above the band gap of 2.31 eV, of which a film 500 nm thick on a mirror, with no reflection at its front, absorbs 7.2. With only the radiative loss of a perfect absorber with that gap, a film's efficiency would be 13.3%.", "Without the coupling, by the same functional and shift, absorption would reach 1 per μm at 2.64 eV, which is 0.06 eV above its band gap of 2.58 eV; the index at 589 nm would be 2.94; a film's efficiency would be 9.7%."]}, "run_times": {"this_property": ["r²SCAN single point, 2 runs (7 atoms): 9 s (4×4×4 k-mesh) and 17 s (200 k-points) on 4 vCPUs (AMD EPYC).", "r²SCAN single point with band energies, 2 runs (7 atoms, 4×4×4 k-mesh): 11 s (bands at 26 k-points) and 18 s (bands at 62 k-points) on 4 vCPUs (AMD EPYC).", "HSE06 single point with band energies (7 atoms, 4×4×4 k-mesh, bands at 2 k-points): 23 s on 16 vCPUs (AMD EPYC).", "r²SCAN+SOC single point with band energies (7 atoms, 4×4×4 k-mesh, with a search for the band edges over many further k-points): 10 s on 16 vCPUs (AMD EPYC).", "r²SCAN+SOC single point with independent-particle optics (7 atoms, 4×4×4 k-mesh, 16×16×16 k-mesh for the optics, 80 empty bands): 30 min on 16 vCPUs (AMD EPYC).", "r²SCAN single point with independent-particle optics (7 atoms, 4×4×4 k-mesh, 16×16×16 k-mesh for the optics, 40 empty bands): 2.5 min on 16 vCPUs (AMD EPYC).", "r²SCAN single point with independent-particle optics (7 atoms, 75 k-points, 40 empty bands): 81 s on 4 vCPUs (AMD EPYC).", "Together these used 8.8 vCPU-hours."]}}